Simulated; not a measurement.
{"formula": "Mg3Sb2", "space_group": "P-3m1", "property": "lattice thermal conductivity", "of": {"temperature_K": 600}, "method": {"name": "the phonons' Boltzmann equation with three-phonon, four-phonon and isotope scattering, and wave-like tunnelling between branches, on forces from r²SCAN+rVV10", "program": "The DFT code, phono3py 4.13 and FourPhonon 1.3, with our own scripts for the force constants", "known_error": "In our tests near 300 K, some in PBEsol, crystals that were too anharmonic for this method or had imaginary modes came out at 0.3 to 4 times the measured value."}, "notes": ["An element's sites are numbered in the order in which the structure lists them.", "Wavevectors q are in the reciprocal axes of the conventional cell.", "The values leave out spin–orbit coupling.", "The remaining notes are on the crystal's structure and ground state.", "A real form can lie above another if it is made at high pressure or temperature. DFT can also misrank two forms, as r²SCAN puts rutile above anatase, and hcp Co above bcc.", "Without spin–orbit coupling, a narrow gap in r²SCAN+rVV10 of a compound of Sb, Te, Hg or Tl can be too wide as well as too narrow.", "With spin–orbit coupling a gap in r²SCAN+rVV10 is usually too narrow, so it needn't be nearer the real one than the gap without."], "caution": "Some of these results are doubtful; see the notes after them.", "values": {"conductivity_W_per_m_K": null}, "structure": {"cell": {"a": 4.554, "c": 7.216}, "sites": [["Mg", "1a", 0, 0, 0], ["Mg", "2d", "1/3", "2/3", 0.3666], ["Sb", "2d", "1/3", "2/3", 0.7721]], "relaxed_in": "r²SCAN+rVV10", "starting_structure": "a measured one from the Crystallography Open Database"}, "ground_state": {"method": "r²SCAN+rVV10", "program": "dft", "energy_above_hull_meV_per_atom": 7, "magnetic_order": "none"}, "notes_on_the_results": {"notes": ["The conductivity isn't settled, since in displacements as large as thermal motion's at 600 K the cubic forces are 32.3% of the harmonic ones, and we trust force constants of the lattice at rest only up to 30%. The fitted force constants give no imaginary phonon.", "Its phonons' widths are on average 15.2% of their frequencies, counting none as over 100%, where we trust this perturbation theory only up to 8%. Without four-phonon scattering, whose calculated rates are unsure once they are so high, the mean width would be 8.6%. The solution itself came to 0.80 W/(m K), as a mean over directions. That and the figures below may be far off, and count as no values. In our tests, crystals that were too anharmonic mostly came out at 0.4 to 0.9 times their measured conductivities, but CuI at 4 times. The force constants were fitted to the forces in 114 randomly displaced supercells, with Born charges found by perturbation theory with r²SCAN.", "By direction, the solution came to 0.79 W/(m K) in the plane of a and b, and 0.81 along c.", "The heat capacity is 1.58 MJ/(m³ K). In displacements as large as classical thermal motion's, the cubic forces are 32% of the harmonic ones. The strongest bonds set that figure, which says little of a loosely held atom. Over all the modes, most of which carry little heat, the phonons' widths are on average 15.2% of their frequencies, and would be 8.6% without four-phonon scattering. Four-phonon collisions make 24% of the scattering of those that carry the heat.", "Half of the heat is carried by phonons below 52 cm⁻¹, and nine tenths below 175, in a spectrum that reaches 303. Half is carried by free paths of over 3.0 nm, in modes that hold 2.8% of the heat capacity. Half is carried by phonons that are faster than 2.0 km/s, and half by those that live longer than 1.5 ps. These medians follow whichever modes still carry the heat, so more scattering can raise them.", "By frequency, in steps of 50 cm⁻¹ from zero, the shares of the heat are 48, 37, 4, 1, 4 and 6%. By branch, counted from the lowest at each wavevector, the first 6 carry 19, 30, 26, 8, 5 and 2%, and the other 9 together 11%.", "These are the 8 modes with the largest shares of the heat on this mesh of 3,179 wavevectors, each with its number of equivalent wavevectors, its frequency, speed and lifetime, and their joint share: branch 3 at q = (0, 0, 1/11), ×2, 19 cm⁻¹, 4.5 km/s, 37 ps, 4.1%; branch 3 at q = (1/17, 0, 0), ×6, 22 cm⁻¹, 4.3 km/s, 9.3 ps, 3.2%; branch 2 at q = (1/17, 0, 1/11), ×6, 18 cm⁻¹, 2.6 km/s, 24 ps, 2.5%; branch 1 at q = (1/17, 0, 1/11), ×6, 16 cm⁻¹, 2.4 km/s, 23 ps, 1.9%; branch 2 at q = (1/17, 1/17, 2/11), ×12, 32 cm⁻¹, 2.4 km/s, 13 ps, 1.6%; branch 2 at q = (1/17, 1/17, 0), ×6, 21 cm⁻¹, 2.4 km/s, 18 ps, 1.4%; branch 2 at q = (0, 1/17, 1/11), ×6, 17 cm⁻¹, 2.9 km/s, 11 ps, 1.4%; branch 2 at q = (1/17, 0, 0), ×6, 11 cm⁻¹, 2.2 km/s, 12 ps, 1.1%. The modes nearest Γ also stand for the longer waves that the mesh misses, so their shares, and those of the lowest frequencies, depend on the mesh. The four-phonon rates are sampled at random, so the lifetime and share of a mode that is scattered mostly that way can be far off.", "It would be 27% higher without four-phonon scattering, the same with one isotope of each element, and 1% higher by relaxation times. Tunnelling between modes gives 22% of it, or 0.18 W/(m K), which is left out of the shares of the heat above. Our own correction for the longest sound waves, which phono3py's mesh samples poorly, gives 5% of the conductivity. In grains of 100 nm, whose walls scatter every phonon, it is 0.73 W/(m K), or 91% as much. Of the heat in those grains, tunnelling aside, half is carried below 55 cm⁻¹ and nine tenths below 204, and the lowest three branches carry 72%. With the bulk crystal's tunnelling, the conductivity within such a grain is 0.74 W/(m K) along a, 0.74 along b and 0.71 along c. Tunnelling isn't calculated again for the mean values without four-phonon scattering, with one isotope of each element and in grains, but is held at 0.18 W/(m K).", "By the fitted force constants, the lowest optical mode at Γ is 78 cm⁻¹, moving the atoms mostly perpendicular to c, with 91% of its kinetic energy on Sb; and the lowest mode of the waves that double the cell, at M, is 31 cm⁻¹, moving the atoms mostly perpendicular to c, with 82% of its kinetic energy on Sb and 18% on Mg (18% on Mg2). Under 40 cm⁻¹ the fit can be off by tens of cm⁻¹, and can hide a weak instability.", "At 600 K its phonons are strongly damped. Heat then also shifts their frequencies, which is left out, and can change the value by a third or more.", "A separate calculation of its harmonic spectrum, by frozen waves, found no imaginary mode at its own wavevectors.", "The remaining notes are on the crystal's structure and ground state.", "The crystal lies 7 meV per atom above another structure of this formula, one from the Materials Project in space group Ia-3."]}, "run_times": {"this_property": ["Drawing of randomly displaced supercells: 1 s on 4 vCPUs (AMD EPYC).", "r²SCAN+rVV10 single point, 58 runs: from 6 s (30 atoms, 2×2×2 k-mesh) to 62 s (30 atoms, 3×3×3 k-mesh) on 16 vCPUs (Intel Xeon), summing to 12 min.", "r²SCAN+rVV10 single point, 60 runs: from 8 s (20 atoms, 2×2×2 k-mesh) to 56 s (25 atoms, 8 k-points) on 4 vCPUs (Intel Xeon), summing to 26 min.", "r²SCAN DFPT permittivity and Born charges with their ground state (5 atoms, 144 k-points, 1,152-point k-mesh for the density and further k-points of its own for the field's response): 1.8 min on 4 vCPUs (AMD EPYC).", "phono3py and FourPhonon, phonon Boltzmann transport with three-phonon scattering and randomly sampled four-phonon processes, after a fit of force constants to given forces (5 atoms, 3,179 three-phonon q-points): 5.4 min on 16 vCPUs (AMD EPYC).", "Together these used 6.5 vCPU-hours."]}}